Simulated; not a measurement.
{"fragment": "SiH3SiHSiH3", "formula": "Si3H7", "covered_by": "dmap*, 3 in the cell, or 1.9 a nm²", "abbreviations": {"dmap": "1-dimethylamino-2-propoxide, C5H12NO"}, "face": "NiSi(111)", "about": "Part of a network of reactions for the thermal atomic layer deposition of NiSi on itself. The slab was cut from the crystal at rev-vdW-DF2's lattice (a = 5.156, b = 3.364, c = 5.600 Å), and is 8.2 Å thick, with its lowest 57% of atoms held and Ni and Si outermost. In rev-vdW-DF2 it had the lowest surface energy, by only 1 to 3%, of 39 endings of 9 low-index faces that aren't polar, each in its smallest cell, at chemical potentials midway between those of the film's equilibria with its two neighbouring solids. In rev-vdW-DF2's tests of this slab with Cl, CO and an adatom, a finer k-mesh than the energies' moved an energy of adsorption by up to 0.01 eV (0.8%), a wider cell (where the site was the same) by 0.009 eV (0.7%), and more held layers by 0.03 eV (2.3%), where the percentages are of those energies' mean size.", "method": "Plane-wave PAW DFT in our DFT code. rev-vdW-DF2 made the structures and vibrations, from starts that learned potentials proposed, and r²SCAN+rVV10, optB88-vdW and RPBE are single points on those structures. optB88-vdW is close kin to rev-vdW-DF2, so their agreement shows little. RPBE has no dispersion, so it binds large fragments too weakly, to the slab and to each other. A star marks what is adsorbed. Energies are electronic, with no zero-point energy unless they say so. PET-MAD ran with D3 dispersion. The slab is Ni56Si64, with its lowest 68 atoms held, in a cell of 1.54 nm² by 27.5 Å, with a dipole correction. Its k-mesh is 2×2 shifted for structures and 3×3 shifted for energies, which are extrapolated from a Gaussian smearing of 0.2 eV. Each energy had a search for lower electronic states. rev-vdW-DF2's also tested for a magnet, and the other methods have spin only where it found one. In a bond or a structure the slab's atoms are marked (s) and the layer's (l), and z is from the slab's highest atom under the layer alone. Atoms count as bonded within 1.22 times the sum of their covalent radii plus 0.1 Å, and hollows of different stacking aren't told apart. Wavenumbers are with the slab held still, so by the reduced mass the stretch of a bond to one of its atoms is too low, by up to about half where that atom is much the lighter. The layer is held still too, so the stretch of a heavy atom's bond to one of its light atoms can be several times too low. The layer's copies are spectators, and whatever the equation names is added to them. Every structure has that same count, which stay whole on the slab but are arranged anew, and its energy is taken against the layer alone, as its own search arranged it, which needn't be the lowest way. What is added can squeeze the spectators into the rest of a small cell, which can cost more than on a wide face at this coverage. Only a metal atom that is added, bare or in a complex, may bond to spectators, and not if one of its ligands is their like. Any other bond to one counts as another species, and so as another step. Whether such a layer would form, or last at a process's temperature, isn't tested here.", "the_layer_alone_in_rev-vdW-DF2": {"copies_by_their_bonds": {"N to 1 Si; O to 1 Si": 3}}, "known_errors": ["Against 9 binding energies of H, O and small molecules on Ru, Rh and Ir, derived from measurements, the mean absolute error was 0.33 eV (29% of the mean size) in rev-vdW-DF2, 0.49 (43%) in r²SCAN+rVV10, 0.33 (29%) in optB88-vdW and 0.29 (25%) in RPBE. In rev-vdW-DF2, all of them were too strong. RPBE's error is mostly that of NH₃ and two alkanes, which it binds too weakly or not at all. In rev-vdW-DF2, 7 differences between them of over 0.2 eV (0.61 on average) were 25% off, and 100% had the right sign. So rev-vdW-DF2 missed our pass mark (0.2 eV and 25%, with differences under 50% off and 85% right in sign). Trends between faces are barely tested. No measured case had a halogen, a precursor or a large ligand, or was on Mo or a compound.", "That check is of clean faces. Among spectators only two values were checked, water's binding among O on Ru and CO's barrier to burning among O on Rh (with 0.44 of a layer, against the measured 0.5), and the mean absolute error was 0.18 eV (20% of the mean size) in rev-vdW-DF2, 0.33 (37%) in r²SCAN+rVV10, 0.18 (21%) in optB88-vdW and 0.27 (30%) in RPBE. These are too few for a pass.", "A lower arrangement may exist. A fragment that is no step's reactant has seldom had such a start.", "Of 161 random states and tops on covered faces, a search twice as long from another seed found one lower by over 0.1 eV for 29 (18%), by 1.12 eV at most, and only a higher one for 25. It found one for 1 of the 2 that had none.", "In 14 random cases with no spin in the narrower cells, VASP's r²SCAN+rVV10 gave the saddles' heights over their two ends within 0.008 eV of this program's on average (1.0% of their mean size), and 0.04 eV at worst."], "search": "The learned potential PET-MAD relaxed 64 starts, and then 32 changes to the lowest. Another learned potential relaxed the lowest again. DFT relaxed 4 of the proposed structures.", "reaction": "3 SiH4(g) → SiH3SiHSiH3* + 2.5 H2(g)", "its_energy_eV": {"covered": {"r²SCAN+rVV10": -0.95, "optB88-vdW": -0.9, "RPBE": 0.22, "signs": "differ, but only by RPBE's"}, "clean": {"rev-vdW-DF2": -1.17, "r²SCAN+rVV10": -1.23, "optB88-vdW": -1.2, "RPBE": -0.31}}, "rise_from_the_clean_face_eV": {"r²SCAN+rVV10": 0.28, "optB88-vdW": 0.29, "RPBE": 0.52, "signs": "agree"}, "in_rev-vdW-DF2": {"bonded": "Si to 1 Ni and 1 Si; H to 1 Ni", "bonded_on_the_clean_face": "Si to 1 Si", "bonds_to_the_slab_Å": {"Si5–Si(s)": [2.32], "Si5–Ni(s)": [2.53], "H6–Ni(s)": [1.72]}, "own_bonds_Å": {"Si1–H2": 1.51, "Si1–H3": 1.49, "Si1–H4": 1.49, "Si1–Si5": 2.36, "Si5–H6": 1.61, "Si5–Si7": 2.34, "Si7–H8": 1.5, "Si7–H9": 1.49, "Si7–H10": 1.5}, "bader_charge_e": -0.2, "bader_charges_e": {"Si1": 1.9, "Si5": 0.43, "Si7": 1.93}, "work_function_eV": {"the_layer_alone": 2.56, "with_it": 3.24}, "wavenumbers_cm-1": "64 70 92 106 119 146 157 219 232 403 441 448 495 501 529 577 824 845 898 902 904 918 1001 1523 2079 2102 2117 2156 2161 2176", "to_the_nearest_spectators_Å": ["H4–H(l) 2.28", "H4–H(l) 2.53", "Si1–H(l) 2.89"], "structure_Å": "Si1 0.00 0.00 3.10; H2 0.15 -0.26 4.57; H3 -0.13 1.48 2.92; H4 -1.30 -0.61 2.69; Si5 1.82 -0.97 1.96; H6 1.38 -2.47 1.60; Si7 3.69 -1.40 3.31; H8 3.34 -2.00 4.64; H9 4.56 -2.36 2.56; H10 4.47 -0.15 3.58; Ni(s) 1.41 -2.35 -0.12; Si(s) 2.65 -0.34 -0.11; H(l) -3.23 -1.37 1.74; H(l) -3.36 0.81 2.29; H(l) 2.18 1.51 4.25"}, "notes": ["Some of the clean face's values are from a cell of another width."], "run_times": ["a search for a fragment's layers with the learned potential PET-MAD (272 atoms): 9,160 s on 16 vCPUs (AMD EPYC).", "anneals by molecular dynamics, and relaxations with a learned potential, and not DFT (177 atoms): 153 s on one shared H100.", "relaxations with a learned potential, and not DFT, 2 runs (177 to 187 atoms): 2 to 4 s each on one shared H100.", "rev-vdW-DF2 relaxation of a slab in our DFT code, 8 runs (177 to 187 atoms): 172 to 1,543 s each on 16 vCPUs (AMD EPYC, Intel Xeon).", "rev-vdW-DF2 single point on a slab in our DFT code, with a search for lower electronic states, 5 runs (177 to 187 atoms): 72 to 1,631 s each on 16 vCPUs (AMD EPYC, Intel Xeon).", "a search for a fragment's poses with the learned potential PET-MAD (130 atoms): 757 s on 16 vCPUs (AMD EPYC).", "a search for a fragment's poses among spectators with the learned potential PET-MAD (187 atoms): 860 s on 16 vCPUs (AMD EPYC).", "r²SCAN+rVV10 single point on a slab in our DFT code, with a search for lower electronic states, 2 runs (177 to 187 atoms): 444 to 1,168 s each on 16 vCPUs (Intel Xeon).", "optB88-vdW single point on a slab in our DFT code, with a search for lower electronic states, 2 runs (177 to 187 atoms): 121 to 128 s each on 16 vCPUs (Intel Xeon).", "RPBE single point on a slab in our DFT code, with a search for lower electronic states, 2 runs (177 to 187 atoms): 108 to 333 s each on 16 vCPUs (Intel Xeon).", "rev-vdW-DF2 force constants of an adsorbate by finite differences in our DFT code, 2 runs (187 atoms): 703 to 735 s each on 16 vCPUs (AMD EPYC)."]}